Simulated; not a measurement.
{"formula": "Sr3GaN3", "space_group": "Pnma", "property": "refractive index and optical absorption", "method": {"name": "r²SCAN by independent particles, moved to HSE06's gap, without excitons, local fields, phonons or spin–orbit coupling", "program": "dft", "known_error": "In our tests on 54 crystals with direct gaps over 1.2 eV, it missed the refractive index measured below the gap by 3% on average, while Abbe numbers were about a quarter too high, and absorption near the edge was often only half the measured."}, "notes": ["The onsets share the error of HSE06's gap. In our tests on 150 semiconductors to which it gave 1 to 4 eV, HSE06 missed the measured gap by 0.3 eV on average, and was up to about 1 eV too narrow in ionic ones.", "The remaining notes are on the crystal's structure and ground state.", "The gap in r²SCAN is typically 20 to 30% too narrow, by our tests."], "caution": "Some of these results are doubtful; see the notes after them.", "structure": {"cell": {"a": 11.325, "b": 3.621, "c": 11.705}, "sites": [["Sr", "4c", 0.0866, 0.25, 0.097], ["Sr", "4c", 0.2774, 0.25, 0.3057], ["Sr", "4c", 0.3719, 0.25, 0.0128], ["Ga", "4c", 0.0409, 0.25, 0.7106], ["N", "4c", 0.0412, 0.25, 0.3444], ["N", "4c", 0.0714, 0.25, 0.8755], ["N", "4c", 0.2068, 0.25, 0.639]], "relaxed_in": "r²SCAN", "starting_structure": "a calculated one from the Alexandria database"}, "values": {"refractive_index_at_long_wavelengths": 2.44, "electronic_permittivity": 5.97, "refractive_index_at_589_nm": 2.75, "refractive_index_at_589_nm_by_polarisation": {"along a": 2.64, "along b": 2.92, "along c": 2.69}, "birefringence_at_long_wavelengths": 0.058, "birefringence_at_589_nm": 0.289, "abbe_number": null, "onset_of_direct_absorption_at_1_per_μm_eV": 2.12, "onset_above_band_gap_eV": 0.05, "onset_of_direct_absorption_at_10_per_μm_eV": 3.0, "direct_absorption_at_589_nm_per_μm": 0.75, "efficiency_of_an_ideal_solar_cell_0.5_μm_thick_by_direct_absorption_percent": 19.4}, "ground_state": {"method": "r²SCAN", "program": "dft", "energy_above_hull_meV_per_atom": 84, "magnetic_order": "none"}, "notes_on_the_results": {"notes": ["Every transition is moved up by 0.59 eV, which makes the least direct gap 2.08 eV, as in HSE06. That is also its band gap, to within 0.02 eV.", "The transition across r²SCAN's least direct gap, at Γ, is allowed: its Kane energy 2|p|²/m is 1.97 eV, as a mean over polarisations (0.00 along a, 5.9 along b and 0.00 along c). Another strong transition lies only 0.14 eV higher, and isn't counted.", "Some polarisation reaches 1 per μm at 2.08 eV, and at 2.33 eV all of them do, a spread of 0.25 eV. By axis, it is first reached at 2.33 eV along a, 2.08 eV along b and 2.22 eV along c.", "Up to 9 eV, the mean ε₂, smoothed by 0.1 eV, has peaks of 6.8 at 4.1 eV and 6.3 at 6.2 eV.", "Light of 589 nm lies above the direct gap, so the index there is the real part of a complex one, which we haven't tested and which can change fast with the wavelength. The mean index rises by 0.1568 from 656 to 486 nm, for an Abbe number of 11.2, which doesn't count, since the crystal absorbs at or near those wavelengths.", "Sunlight (AM1.5G) offers 13.0 mA/cm² above the band gap of 2.07 eV, of which a film 500 nm thick on a mirror, with no reflection at its front, absorbs 11.9. With only the radiative loss of a perfect absorber with that gap, a film's efficiency would be 19.4%.", "The remaining notes are on the crystal's structure and ground state.", "The crystal lies 84 meV per atom above another structure of this formula, a measured one (COD 4313275) in space group P6_3/m."]}, "run_times": {"this_property": ["HSE06 single point with band energies (28 atoms, 32 k-points, bands at 3 k-points): 78 s on 32 vCPUs (Intel Xeon).", "r²SCAN single point with independent-particle optics (28 atoms, 40 k-points, 20-point k-mesh for the optics, 273 bands, k·p interpolation between the k-points): 5.7 min on 4 vCPUs (Intel Xeon).", "r²SCAN single point with independent-particle optics (28 atoms, 40 k-points, 1 k-point for the optics, 98 empty bands): 87 s on 4 vCPUs (Intel Xeon).", "Together these used 70 vCPU-minutes."]}}